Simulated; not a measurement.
{"film": "amorphous In–Ga–Zn oxide (In:Ga:Zn = 3:1:1)", "defect": "one added H", "method": "Plane-wave PAW DFT in VASP 6.6.1, with the potentials In_d, Ga_d_GW, Zn, O and H, at 450 eV, in a periodic amorphous cell of about 72 metal atoms, made self-consistent at the one k-point (¼, ¼, ¼). Each run begins with a rough one in PBEsol, which in a charged cell gives a BRMIX warning, as it starts from neutral atoms. Every run is a single point at a structure that r²SCAN relaxed in our DFT code, in a cell that a learned potential had quenched. A defect's structure is a minimum from a search about one site. It needn't be the lowest there, nor its charge the stable one. The cell has one defect for about 100 O, and a uniform background cancels any charge. Its O are matched to the perfect film's by the least movement, which also names any vacant site, and a distance from the defect is from the nearest of that site and its H. r²SCAN and LAK are meta-GGAs, and HSE06 is a screened hybrid. A shift is a core electron's binding energy, as XPS sees it, less its element's mean in the perfect cell. An initial-state shift has no hole, and is that of the depth of r²SCAN's 1s level, for the metals too. A shift with the hole comes from the cost in total energy of taking an electron from one atom's O 1s, In 3d, Ga 2p or Zn 2p shell and out of the cell, while the valence electrons relax, without spin, and the atoms and the other core electrons are held. That cost less the 1s level's depth is set against its mean over eight O, or two atoms of that metal, drawn at random from the perfect cell, and the difference is added to the initial-state shift. A defect's cell is aligned with the perfect one on the levels of the half of the atoms that lie furthest from the defect. The atoms described are any hydroxyl's O, the nearest metal to any H on metal and, where electrons are trapped, the nearby metal or pair of metals whose spheres gain most s electrons in r²SCAN. Beside an H, those must also match the metals that hold the electrons in our DFT code. If that leaves no O or no metal, the most changed one is added, which is that within 4 Å whose 1s level the defect moves most, up or down. In, Ga and Zn count as bonded to O within 2.65, 2.35 and 2.5 Å, and to H within 2.45, 2.2 and 2.25, and H to O within 1.3.", "film's_making": "The film is modelled by 8 cubic, periodic and stoichiometric cells of 168 atoms, with no surface and no hydrogen of their own. A learned potential cooled each from a melt, at 10 K/ps from 1,900 to 700 K, at no pressure. r²SCAN relaxed the cells to zero pressure, though a cube keeps a shear stress of about 1 GPa, and aged them: it put a vacancy (neutral, and +2) or a proton at each O, or a hydride beside each metal atom, relaxed, undid that and relaxed again, and kept any form that was over 0.04 eV lower with no O–O or metal–metal bond. A wider search can still find lower ones. A sputtered or ALD film isn't made so, and its structure may differ.", "known_errors": "An initial-state shift can have the wrong sign beside a defect: in our first 450 or so defects, r²SCAN's hole added 0.4 to 1.0 eV at a hydroxyl, and took 0.3 to 1.0 eV from a metal with trapped electrons, 0.2 ± 0.1 from a hydride's metal and 0.1 ± 0.2 from an O beside a vacancy. Beside a charged defect that was alone, with no free carriers, the shifts would be roughly 0.2 eV higher for each positive charge and lower for each negative one, which can be 100% of them, and that isn't added. The few drawn atoms leave the zero of the shifts with a hole unsure by about 0.04 eV, or 8% of a shift of 0.5 eV. In five defects' cells, a cutoff of 600 eV or four k-points moved r²SCAN's shifts by at most 0.01 eV, or 2% of their mean size. Between gases, such shifts were within about 5% of those of PySCF with all electrons, though each metal had only two or three gases. No larger cell was tried, and no second code has repeated a film.", "lab_check": "Against hydroxyls' measured O 1s shifts in eight crystalline hydroxides and oxyhydroxides, r²SCAN's were 14% (0.16 eV) off on average, mostly too small, which passes our bar of 25%. LAK's and HSE06's were 12% off. In amorphous InGaZnO₄, ZnGa₂O₄ and ZnAl₂O₄, seven separations of O 1s from a metal's line, less the same in that metal's own oxide, were 92% (0.23 eV) off in r²SCAN, which misses that bar, though the sources themselves scatter by 0.1 to 0.3 eV. The shifts of metal–metal bonds in GaSe and InSe had the right sign and were 33% too small, but are too few for a test. No shift at a vacancy or a hydride was checked.", "series": "XPS shifts: added H atoms in amorphous In–Ga–Zn oxide (In:Ga:Zn = 3:1:1)", "cell": {"name": "cell 8, site 123", "atoms_with_no_defect": "In42 Ga14 Zn14 O98", "side_Å": 12.97, "film's_density_g/cm³": 6.27}, "charge": "−1", "hydrogen_is": "H on metal", "atoms_within_4_Å_of_the_defect_or_described_below,_by_their_numbers_in_this_cell,_xyz_in_Å": "H 168: 0.00 0.00 0.00; Ga 44: 1.13 0.78 1.10; In 32: 0.15 -1.49 -1.14; O 80: 2.40 -0.52 0.29; O 107: -0.43 1.83 1.65; O 94: -0.92 -2.39 0.47; O 122: 1.31 2.20 -0.54; O 123: 0.18 0.07 -2.72; O 83: -2.46 -0.20 -1.45; O 112: 1.11 -0.49 2.61; Zn 63: -0.51 2.91 0.00; O 145: -3.08 0.07 1.21; In 10: -0.29 -2.31 2.44; In 25: 1.77 1.44 -2.50; In 7: -2.96 -1.77 -0.01; In 24: -1.89 0.80 2.79; O 78: -1.80 2.64 -1.45; In 11: -1.68 1.14 -2.93; O 130: 1.75 -2.89 -1.23; O 121: 2.51 1.83 1.89; In 35: -3.44 1.43 -0.41; O 164: -0.73 -3.17 -2.13; In 5: 3.04 -1.47 2.09; Ga 42: 3.93 -0.10 -0.63", "about_this_form": ["This form came from a search for H on metal, which usually isn't the lowest at this charge: in r²SCAN a hydroxyl beside a metal–metal bond is often lower."], "atoms": [{"line": "O 1s of atom 80", "is": "the most changed O within 4 Å", "neighbours_(and_how_many_O_each_metal_has)": "Ga at 1.84 Å (4 O), Ga at 1.98 Å (5 O), In at 2.14 Å (6 O)", "from_the_defect_Å": 2.47, "in_the_perfect_film": "Ga at 1.89 Å (5 O), Ga at 1.95 Å (5 O), In at 2.32 Å (5 O), In at 2.44 Å (6 O)", "moved_from_there_Å": 0.33, "initial-state_shift_in_r²SCAN_eV": -0.21, "of_which_the_change_from_the_perfect_film_eV": -0.68, "shift_with_the_hole_eV": {"r²SCAN": -0.09, "LAK": -0.09, "HSE06": -0.09}}, {"line": "Ga 2p of atom 44", "is": "the nearest metal to an H on metal", "neighbours": "O at 1.91, 1.96, 1.97, 1.98 and 2.18 Å; H at 1.76 Å; nearest metal Zn at 2.91 Å", "from_the_defect_Å": 1.76, "in_the_perfect_film": "O at 1.82, 1.85, 1.89, 1.94 and 2.29 Å; nearest metal Zn at 2.94 Å", "moved_from_there_Å": 0.13, "initial-state_shift_in_r²SCAN_eV": -0.05, "of_which_the_change_from_the_perfect_film_eV": -0.05, "shift_with_the_hole_eV": {"r²SCAN": -0.22, "LAK": -0.2, "HSE06": -0.22}}], "other_atoms_within_4_Å": {"columns": "the atom (and its neighbours), its distance from the defect in Å, its initial-state shift in r²SCAN, and the change in that from the perfect film, in eV", "rows": ["In 32 (4 O and 1 H, was 5 O) 1.88 0.15 -0.16", "O 107 (In2GaZn, was InGaZn) 2.50 -0.04 0.05", "O 94 (In4, was In3) 2.61 -0.33 -0.30", "O 122 (In2GaZn) 2.62 0.42 0.09", "O 123 (In4) 2.72 0.74 -0.14", "O 83 (In3) 2.86 -0.70 0.04", "O 112 (In3Ga) 2.88 0.03 -0.16", "Zn 63 (4 O) 2.96 0.24 0.10", "O 145 (In3Zn) 3.31 -0.02 0.09", "In 10 (5 O) 3.37 -0.03 -0.23", "In 25 (5 O) 3.39 0.28 0.02", "In 7 (6 O) 3.45 -0.59 0.04", "In 24 (5 O) 3.47 0.14 0.10", "O 78 (In3Zn) 3.51 0.61 0.04", "In 11 (5 O) 3.57 -0.05 -0.04", "O 130 (In2Zn2, was In2Zn) 3.59 -0.30 -0.11", "O 121 (InGa2) 3.64 -0.07 -0.28", "In 35 (5 O) 3.75 0.07 0.06", "O 164 (InGaZn) 3.89 -0.62 -0.42", "In 5 (6 O) 3.97 -0.34 -0.24", "Ga 42 (4 O, was 5 O) 3.98 -0.21 -0.25"]}, "initial-state_shifts_in_r²SCAN_of_the_cell's_98_O": {"mean_change_from_the_perfect_film_of_the_12_within_4_Å_eV": -0.15, "greatest_eV": {"here": 0.9, "at_the_same_sites_in_the_perfect_film": 0.95}, "number_over_+0.8_eV": {"here": 1, "at_the_same_sites_in_the_perfect_film": 2}}, "rough_addition_to_the_shifts_beside_the_defect_if_it_were_alone,_with_no_background_or_free_carriers,_as_a_point_charge_in_the_film's_calculated_static_permittivity_eV": -0.18, "mean_seconds_for_one_hole_on_16_vCPUs,_with_the_last_two_starting_from_r²SCAN's_orbitals": {"the start in PBEsol": 201, "r²SCAN": 295, "LAK": 357, "HSE06": 2056}, "run_times": ["r²SCAN ground state, with core levels and field gradients, in VASP, 2 runs (168 to 169 atoms): 690 to 894 s each on 16 vCPUs (AMD EPYC).", "single points with a core hole in r²SCAN, then LAK, then HSE06, in VASP, 2 runs (169 atoms): 2,569 to 3,253 s each on 16 vCPUs (AMD EPYC, Intel Xeon).", "LAK ground state, with core levels and field gradients, in VASP (169 atoms): 1,037 s on 16 vCPUs (AMD EPYC).", "HSE06 ground state, with core levels and field gradients, in VASP (169 atoms): 3,498 s on 16 vCPUs (AMD EPYC)."]}